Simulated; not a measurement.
{"formula": "KLaFe(CN)6", "space_group": "P-31c", "property": "lattice thermal conductivity", "of": {"temperature_K": 600}, "method": {"name": "the phonons' Boltzmann equation with three-phonon, four-phonon and isotope scattering, and wave-like tunnelling between branches, on forces from r²SCAN", "program": "The DFT code, phono3py 4.13 and FourPhonon 1.3, with our own scripts for the force constants", "known_error": "In our tests near 300 K, some in PBEsol, crystals that were too anharmonic for this method or had imaginary modes came out at 0.3 to 4 times the measured value."}, "notes": ["Wavevectors q are in the reciprocal axes of the conventional cell.", "The remaining notes are on the crystal's structure and ground state.", "The gap in r²SCAN is typically 20 to 30% too narrow, by our tests."], "caution": "Some of these results are doubtful; see the notes after them.", "structure": {"cell": {"a": 7.164, "c": 12.322}, "sites": [["K", "2c", "1/3", "2/3", 0.25], ["La", "2d", "2/3", "1/3", 0.25], ["Fe", "2b", 0, 0, 0], ["C", "12i", 0.0225, 0.2246, 0.5871], ["N", "12i", 0.038, 0.3666, 0.6411]], "relaxed_in": "r²SCAN", "starting_structure": "a measured one from the Crystallography Open Database"}, "values": {"conductivity_W_per_m_K": null}, "ground_state": {"method": "r²SCAN", "program": "dft", "energy_above_hull_meV_per_atom": 131, "magnetic_order": "none"}, "notes_on_the_results": {"notes": ["The conductivity isn't settled, since the calculation gives its phonons a mean width of 40.2% of their frequencies, counting none as over 100%, which is too wide for the method, whose limit is 8%. That width may be the method's error, since the crystal has stiff bonds, with phonons up to 2157 cm⁻¹, and where such bonds swing, as in a molecular ion, this method can overstate four-phonon scattering. Without four-phonon scattering, whose calculated rates are unsure once they are so high, the mean width would be 6.9%. The fitted force constants give no imaginary phonon.", "The solution itself came to 0.91 W/(m K), as a mean over directions. That and the figures below may be far off, and count as no values. In our tests, crystals that were too anharmonic mostly came out at 0.4 to 0.9 times their measured conductivities, but CuI at 4 times. The force constants were fitted to the forces in 48 randomly displaced supercells, with Born charges found by perturbation theory with r²SCAN.", "By direction, the solution came to 0.91 W/(m K) in the plane of a and b, and 0.92 along c.", "The heat capacity is 1.90 MJ/(m³ K). In displacements as large as classical thermal motion's, the cubic forces are 22% of the harmonic ones. The strongest bonds set that figure, which says little of a loosely held atom. Over all the modes, most of which carry little heat, the phonons' widths are on average 40.2% of their frequencies, and would be 6.9% without four-phonon scattering. Four-phonon collisions make 63% of the scattering of those that carry the heat.", "Half of the heat is carried by phonons below 31 cm⁻¹, and nine tenths below 94, in a spectrum that reaches 2157 and whose widest gap runs from 642 to 2060. Half is carried by free paths of over 3.9 nm, in modes that hold 0.36% of the heat capacity. Half is carried by phonons that are faster than 2.0 km/s, and half by those that live longer than 2.0 ps. These medians follow whichever modes still carry the heat, so more scattering can raise them.", "By frequency, in steps of 20 cm⁻¹ from zero, the shares of the heat are 4, 68, 12, 5, 3, 3, 1 and 1%, with 5% above 160. By branch, counted from the lowest at each wavevector, the first 6 carry 26, 32, 15, 4, 4 and 3%, and the other 84 together 16%.", "These are the 8 modes with the largest shares of the heat on this mesh of 147 wavevectors, each with its number of equivalent wavevectors, its frequency, speed and lifetime, and their joint share: branch 2 at q = (1/7, 0, 1/3), ×12, 30 cm⁻¹, 2.2 km/s, 3.5 ps, 13.1%; branch 3 at q = (1/7, 0, 0), ×6, 32 cm⁻¹, 3.9 km/s, 2.1 ps, 11.7%; branch 2 at q = (1/7, 0, 0), ×6, 21 cm⁻¹, 2.6 km/s, 4.2 ps, 10.3%; branch 1 at q = (1/7, 0, 1/3), ×12, 22 cm⁻¹, 1.9 km/s, 1.8 ps, 5.1%; branch 2 at q = (0, 0, 1/3), ×2, 27 cm⁻¹, 2.8 km/s, 3.7 ps, 5.0%; branch 1 at q = (0, 0, 1/3), ×2, 27 cm⁻¹, 2.8 km/s, 3.7 ps, 5.0%; branch 1 at q = (1/7, 0, 0), ×6, 15 cm⁻¹, 2.0 km/s, 3.1 ps, 4.5%; branch 1 at q = (2/7, 0, 1/3), ×12, 35 cm⁻¹, 2.0 km/s, 1.4 ps, 3.0%. The modes nearest Γ also stand for the longer waves that the mesh misses, so their shares, and those of the lowest frequencies, depend on the mesh. The four-phonon rates are sampled at random, so the lifetime and share of a mode that is scattered mostly that way can be far off.", "It would be 43% higher without four-phonon scattering, the same with one isotope of each element, and the same by relaxation times. Tunnelling between modes gives 85% of it, or 0.78 W/(m K), which is left out of the shares of the heat above. Our own correction for the longest sound waves, which phono3py's mesh samples poorly, gives 3% of the conductivity. In grains of 100 nm, whose walls scatter every phonon, it is 0.91 W/(m K), or 100% as much. That includes 0.78 W/(m K) of tunnelling, which was calculated again with the walls' scattering added to the modes' widths. Of the heat in those grains, tunnelling aside, half is carried below 31 cm⁻¹ and nine tenths below 97, and the lowest three branches carry 72%. Tunnelling isn't calculated again for the mean values without four-phonon scattering and with one isotope of each element, but is held at 0.78 W/(m K).", "By the fitted force constants, the lowest optical mode at Γ is 28 cm⁻¹, with 45% of its kinetic energy on La, 33% on K and 16% on N; and the lowest mode of the waves that double the cell, at M, is 37 cm⁻¹, with 40% of its kinetic energy on La, 19% on N, 19% on K and 13% on C. Under 40 cm⁻¹ the fit can be off by tens of cm⁻¹, and can hide a weak instability. A mode can be low because its atoms are heavy, so these shares needn't show which atom is held most loosely.", "At 600 K its phonons are strongly damped. Heat then also shifts their frequencies, which is left out, and can change the value by a third or more. The widths and the four-phonon share may be too high, and the conductivity too low, since the crystal has stiff bonds, with phonons up to 2157 cm⁻¹, and where such bonds swing, as in a molecular ion, this method can overstate four-phonon scattering.", "A separate calculation of its harmonic spectrum, by frozen waves, found no imaginary mode at its own wavevectors."]}, "run_times": {"this_property": ["Drawing of randomly displaced supercells: 2 s on 4 vCPUs (AMD EPYC).", "r²SCAN single point, 50 runs: from 9 s (90 atoms, 2 k-points) to 34 s (150 atoms, 4 k-points) on 16 vCPUs (AMD EPYC), summing to 12 min.", "r²SCAN single point, 2 runs (90 atoms, 1 k-point): 19 to 20 s each on 4 vCPUs (AMD EPYC).", "r²SCAN DFPT permittivity and Born charges with their ground state (30 atoms, 32 k-points, further k-points of its own for the field's response): 17 s on 16 vCPUs (AMD EPYC).", "phono3py and FourPhonon, phonon Boltzmann transport with three-phonon scattering and randomly sampled four-phonon processes, after a fit of force constants to given forces (30 atoms, 147 three-phonon q-points): 2.8 min on 16 vCPUs (Intel Xeon).", "Together these used 4.2 vCPU-hours."]}}